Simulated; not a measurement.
{"formula": "PdZnIn", "space_group": "Cmcm", "property": "optical response and colour of a metal", "method": {"name": "r²SCAN", "program": "dft", "known_error": "In our tests on 21 metals, its reflectance near 633 nm missed the measured one by 4 percentage points in the median, but by 19 to 28 in copper, TiN and AuAl₂, and in an earlier test by 38 in VN."}, "notes": ["The spectrum is that of independent particles, without local fields or spin–orbit coupling. The free electrons' damping isn't calculated, but taken as 0.1 eV. The transitions between bands are smeared by 0.1 eV, and their lifetimes, which would smooth peaks and dips, are left out.", "A reflectance is a flat surface's at normal incidence, and the colour is that of its mirror reflection in daylight. They and ε are means over polarisations. The film is free-standing and has that mean ε, and the sunlight is AM1.5G. The sphere is far smaller than the wavelength, and a value for a range is a mean over photon energy.", "The lowest plasmon is taken as the first energy at which ε₁ rises through zero with an ε₂ under 2, or under 5 if that zero is sharp. The strongest peak of energy loss can lie far higher. Over 8 eV ε₁ often grazes zero, so the plasmon can be many eV wide, and another zero could have counted. Its energy hasn't been tested against measurement."], "structure": {"cell": {"a": 4.133, "b": 9.524, "c": 5.259}, "sites": [["Pd", "4c", 0, 0.4147, 0.25], ["Zn", "4a", 0, 0, 0], ["In", "4c", 0, 0.7098, 0.25]], "relaxed_in": "r²SCAN", "starting_structure": "a calculated one from the Alexandria database"}, "values": {"unscreened_plasma_energy_of_free_electrons_eV": 6.3, "least_unscreened_plasma_energy_over_polarisations_eV": 5.09, "polarisation_of_plasmon_and_onset": "along a", "lowest_plasmon_eV": 12.33, "interband_onset_eV": null, "reflectance_percent": {"450 nm": 58, "550 nm": 58, "633 nm": 60, "650 nm": 60}, "permittivity_at_633_nm": {"ε1": -4.8, "ε2": 17}, "interband_ε2": {"0.5 eV": 86, "0.75 eV": 47, "1 eV": 22, "1.25 eV": 14, "1.5 eV": 16, "2 eV": 16, "3 eV": 12, "5 eV": 6.5}, "plasmonic_quality_−ε1/ε2_at_633_nm": 0.29, "colour_CIELAB": {"L*": 81, "a*": 1, "b*": 0, "C*": 1}, "sunlight_absorbed_by_an_opaque_piece_percent": 32, "daylight_through_a_10_nm_film_percent": 25, "width_of_hyperbolic_range_eV": 0.0, "absorption_of_a_small_sphere_in_water_um2_per_um3": {"400 to 700 nm": 17, "700 to 1350 nm": 5.0}, "mean_interband_ε2_from_800_to_2500_nm": 32}, "ground_state": {"method": "r²SCAN", "program": "dft", "energy_above_hull_meV_per_atom": 28, "magnetic_order": "none"}, "notes_on_the_results": {"notes": ["The free electrons' plasma energy is 6.30 eV (7.5 along a, 5.1 along b and 6.1 along c). The plasmon is given for light polarised along a, where the crystal conducts best. With the transitions between bands, the lowest plasmon lies at 12.33 eV, where that polarisation's ε₁ rises through zero and ε₂, with the free electrons' part, is 1.2.", "For light polarised along a, the ε₂ of the transitions between bands is already over 1 at 0.3 eV, the lowest energy that is looked at, so no onset is given. A clear window, in which it stays under 1 just above the plasmon, is looked for only where the plasmon lies under 5 eV.", "At 633 nm, by axis, ε is −12 + 14i along a, 2.9 + 23i along b and −5.4 + 13i along c. Depending on the polarisation, it reflects 69% along a, 54% along b and 57% along c, a contrast of 14 points by the unrounded values.", "The absorption of a small sphere of it in water has no strong, clear peak between 0.5 and 5 eV, but rises to 81 μm² per μm³ by 5 eV. The sphere's plasmon needs ε₁ near −3.5 and a small ε₂.", "From 1.47 eV to 2.19 eV, ε₁ is negative for one polarisation and positive for another. But to count as hyperbolic it has to be larger in size than ε₂ in both, and no such range is 0.05 eV wide. Within that stretch it comes nearest at 1.92 eV, where ε is −12 + 14i along a, 2.9 + 23i along b and −5.9 + 13i along c."]}, "run_times": {"this_property": ["r²SCAN single point with independent-particle optics (6 atoms, 600 k-points, 300-point k-mesh for the optics, 86 bands, k·p interpolation between the k-points): 92 s on 4 vCPUs (AMD EPYC)."]}}